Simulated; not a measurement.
{"formula": "K3CeY2Se6", "space_group": "C2/m", "property": "orbital make-up of the electronic states", "method": {"name": "r²SCAN+rVV10, with Löwdin's projections of the states", "program": "our DFT code", "known_error": "In our tests on 61 crystals, our DFT code and VASP agreed within 0.05 eV on a centre and 1 point on a share nine times in ten, but another choice of orbitals often changes a share by 10 to 60% of itself, and typically moves a centre by 0.1 eV, or by 0.3 for an early metal's d and 0.7 for a metal's p."}, "notes": ["Our DFT code projects the states on free atoms' orbitals, made orthogonal by Löwdin's method, and our own script averages over energy, so counts and shares are approximate.", "A shell's centre is the mean energy of the middle 80% of its filled states, over all its element's atoms, and its marks are the means around their 10% and 90% points. Its count includes its share of the bonds, so a formally empty shell has one too.", "Energies are from the valence-band top, and states are counted down to −12 eV, or −17 for K 3p, Ce 5d, Y 4d and Se 4p. A shell may have gaps between its marks, so its centre is a mean and needn't be a level. Weight in a distant band can pull a mark far out, and the centre too.", "The shares of the highest filled and the lowest empty state are means over any states that are degenerate with them. Those within 0.3 eV can differ, since a flatter band nearby can outweigh that state.", "The rest of the states lies in shells that aren't named, such as most elements' outer s, or in no orbital, as between the atoms. Most metals' empty p shells aren't projected on, so their neighbours' counts and shares take in part of that weight.", "The d shells of Ce and Y are wide enough to take in part of the neighbours' states, so their weight in the filled states can be too high.", "These states are calculated without spin–orbit coupling, which would split Ce 4f and Se 4p.", "The remaining notes are on the crystal's structure and ground state.", "r²SCAN leaves the 4f electron of trivalent Ce at the Fermi level, which can make an insulator a metal. A partly filled 4f shell has several states in r²SCAN, and a calculation can end in one that is up to 0.1 eV per atom above the lowest.", "r²SCAN+rVV10 can choose the wrong magnetic order, or give one to a crystal that really has none."], "caution": "The crystal's structure or ground state is in some doubt; see the notes after the results.", "structure": {"cell": {"a": 7.346, "b": 12.726, "c": 7.938, "beta": 107.99}, "sites": [["K", "2a", 0, 0, 0], ["K", "4g", 0, 0.3353, 0], ["Ce", "2d", 0, 0.5, 0.5], ["Y", "4h", 0, 0.1669, 0.5], ["Se", "4i", 0.2273, 0, 0.7095], ["Se", "8j", 0.2413, 0.3288, 0.7099]], "relaxed_in": "r²SCAN+rVV10", "starting_structure": "a calculated one from the Alexandria database"}, "values": {"filled_shells": {"K 3p": {"electrons_per_atom": 6.0, "centre_eV": -14.45, "lower_mark_eV": -14.6, "upper_mark_eV": -14.2}, "Ce 5d": {"electrons_per_atom": 1.7, "centre_eV": null, "lower_mark_eV": null, "upper_mark_eV": -2.5}, "Ce 4f": {"electrons_per_atom": 1.2, "centre_eV": -0.25, "lower_mark_eV": -2.1, "upper_mark_eV": 0.0}, "Y 4d": {"electrons_per_atom": 1.7, "centre_eV": null, "lower_mark_eV": null, "upper_mark_eV": -2.5}, "Se 4p": {"electrons_per_atom": 4.9, "centre_eV": -2.83, "lower_mark_eV": -3.9, "upper_mark_eV": -1.9}}, "shares_within_0.3_eV_of_the_valence_band_top_percent": {"Ce 4f": 99}, "shares_within_0.3_eV_of_the_conduction_band_bottom_percent": {"Ce 4f": 78, "Y 4d": 11, "Ce 5d": 4, "Se 4p": 3, "the rest": 4}, "shares_of_the_highest_filled_state_percent": {"Ce 4f": 100}, "shares_of_the_lowest_empty_state_percent": {"Y 4d": 49, "Ce 5d": 28, "Se 4p": 7, "the rest": 16}, "other_spins_edge_below_the_valence_band_top_eV": 1.45, "other_spins_edge_above_the_conduction_band_bottom_eV": 0.06, "top_and_bottom_have_opposite_spins": false}, "ground_state": {"method": "r²SCAN+rVV10", "program": "our DFT code", "energy_above_hull_meV_per_atom": 4, "magnetic_order": "ferromagnetic", "kind_of_order_is_decided_in_this_method": false}, "notes_on_the_results": {"notes": ["Part of Ce 5d lies far down, among the s bands, which pull its lower mark down to −12.1 eV, and can pull its centre too, which comes out at −3.99 eV, so neither is given as a value.", "Part of Y 4d lies far down, among the s bands, which pull its lower mark down to −11.5 eV, and can pull its centre too, which comes out at −3.83 eV, so neither is given as a value.", "The highest energy at which K 3p holds most of the states is −14.35 eV, and the next band begins 0.90 eV above that.", "The remaining notes are on the crystal's structure and ground state.", "The magnetic order is undecided, since the lowest states are too close to rank with confidence. The spins lie 7.3 Å or more apart and hardly couple, so they would be paramagnetic at all but the lowest temperatures.", "Beside the open 4f shell of trivalent Ce, the gap in r²SCAN+rVV10 usually opens at the 4f levels, and one of this size was typically a third of HSE06's in our tests."]}, "run_times": {"this_property": ["Our DFT code, r²SCAN+rVV10 single point with density of states (12 atoms, 100 k-points, 648-point k-mesh for the density of states, spin-polarised): 2.9 min on 16 vCPUs (Intel Xeon)."]}}